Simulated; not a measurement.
{"material": "amorphous Sn₀.₆Sc₀.₄O₁.₈ on SiGe₃", "family": "amorphous insulators on silicon, germanium and other cubic channels", "design": {"channel": "SiGe3", "host": "Sn", "guest": "Sc", "share": 0.4, "nitrogen": 0}, "what": "one periodic stack of amorphous Sn₀.₆Sc₀.₄O₁.₈ and SiGe₃(001), with two interfaces", "formula": "Sc18Sn27Ge64O97Si24", "method": "A stack is periodic, with two abrupt interfaces on SiGe₃(001), and has no native oxide, interlayer, hydrogen or fixed charge. The insulator has just enough extra anions to take the electrons of the faces' cut bonds. The channel is an unstrained, ordered cell of eight atoms, and not a random alloy. The insulator was melted and quenched between the faces by the learned potential PET-MAD, with every mass set to 25 u, under restraints that keep the channel whole, its back bonds free of anions, the anions apart and the film unpolarised. Then r²SCAN relaxed it for up to about eight steps at one k-point, with the channel's inner planes held, and lined up the two sides by the potentials at their atoms. The insulator's edges are medians over 6 cells of the glass alone, which PET-MAD quenched and r²SCAN relaxed. They are from PBE0 with 1/ε∞ of exact exchange, in one snapshot of PET-MAD's zero-point and 300 K vibrations. The channel's edges are HSE06's at r²SCAN's lattice, with the valence edge raised as spin–orbit coupling raises r²SCAN's. The code is our DFT code, but for the channel's lattice and spin–orbit shift and the glass's ε∞, which are VASP's.", "check_against_measurements": {"summary": "This method failed its check, against internal photoemission from one group on 12 channels and photoemission from seven groups on silicon. Between channels, a change in the insulator's conduction edge over the channel's valence edge was 0.68 eV off (root mean square), where 0.5 was allowed and predicting no change gives 0.70. A change of insulator was 0.69 eV off for electrons, against 0.64, and 0.87 for holes, against 0.92. Without silica, both were about twice as far off as predicting no change. Against internal photoemission, the conduction edges of insulators other than silica lay 0.5 eV too low on silicon, on average, and 0.5 eV too high on germanium. Barriers for holes were 0.7 eV too high on average, and Al₂O₃'s and HfO₂'s on silicon 0.9 to 2.3 eV too high. Nine of the alloy channels weren't compared, SiGe among them. The channel's gap, which the barrier for electrons subtracts, is unchecked, as are the density, the permittivity and the bonds.", "properties": {}}, "caveats": ["The potential feels no long-range field, and it sets where the ions near the interface end up, and so the interface's dipole. Melting eight pairs again in r²SCAN moved their mean barriers by up to 0.7 eV, and the standard errors leave that out.", "A stack has a gap if r²SCAN gives it over 0.3 eV at its one k-point. The others are averaged in, and the mean is unsound if they are the majority.", "By our own rule, a cell is partly crystallised if its cations' strongest Bragg peak is over half a perfect crystal's. Glassy ones have 0.15 to 0.4 of it, and some lie between.", "The hybrid's gaps of these glasses can miss those of real films by about 2 eV either way. Silica's is 9.9 eV against a measured 8.9 (Afanas'ev and Stesmans, 2000)."], "this_stack": {"electron_barrier_ev": null, "hole_barrier_ev": null, "r2scan_gap_at_one_k_point_ev": 0.279}, "mean_of_all_stacks": {"electron_barrier_ev": null, "hole_barrier_ev": null, "percent_with_a_gap": 10.0}, "partly_crystallised": false, "strongest_bragg_peak_of_the_cations": 0.44, "mean_atom_of_the_channel_faces": {"bonds_to_insulator_anions": 2.125, "bonds_to_insulator_cations": 0.062, "bonds_along_the_face": 0.0, "share_with_under_four_bonds": 0.0}, "largest_force_left_ev_angstrom": 0.087, "quench_ps": 14.4, "structure_from_learned_potential": {"lattice_angstrom": [[11.229, 0.0, 0.0], [0.0, 11.229, 0.0], [0.0, 0.0, 31.219]], "sites_fractional": [["Ge", 0.0356, 0.0137, 0.4491], ["Ge", 0.2493, 0.2213, 0.4464], ["Ge", 0.9843, 0.48, 0.453], ["Ge", 0.2657, 0.7773, 0.4525], ["Ge", 0.4857, 0.9811, 0.4512], ["Ge", 0.8135, 0.2213, 0.4631], ["Ge", 0.5229, 0.5145, 0.4474], ["Ge", 0.7466, 0.7158, 0.4564], ["Ge", 0.3777, 0.1092, 0.4001], ["Ge", 0.3722, 0.6274, 0.4086], ["Ge", 0.8902, 0.1113, 0.4023], ["Ge", 0.8742, 0.6138, 0.4046], ["Si", 0.1348, 0.3752, 0.4087], ["Si", 0.1346, 0.875, 0.4028], ["Si", 0.6232, 0.3636, 0.4069], ["Si", 0.6361, 0.8686, 0.4115], ["Si", 0.2473, 0.9953, 0.3574], ["Si", 0.2497, 0.5014, 0.3627], ["Si", 0.7473, 0.9952, 0.3628], ["Si", 0.7477, 0.4899, 0.3613], ["Ge", 0.006, 0.2563, 0.3612], ["Ge", 0.9997, 0.749, 0.362], ["Ge", 0.4992, 0.2488, 0.3598], ["Ge", 0.5043, 0.7525, 0.3633], ["Ge", 0.1264, 0.1236, 0.3147], ["Ge", 0.3736, 0.3764, 0.3147], ["Ge", 0.1264, 0.6236, 0.3147], ["Ge", 0.3736, 0.8764, 0.3147], ["Ge", 0.6264, 0.1236, 0.3147], ["Ge", 0.8736, 0.3764, 0.3147], ["Ge", 0.6264, 0.6236, 0.3147], ["Ge", 0.8736, 0.8764, 0.3147], ["Ge", 0.0014, 0.9986, 0.2688], ["Ge", 0.2486, 0.2514, 0.2688], ["Ge", 0.0014, 0.4986, 0.2688], ["Ge", 0.2486, 0.7514, 0.2688], ["Ge", 0.5014, 0.9986, 0.2688], ["Ge", 0.7486, 0.2514, 0.2688], ["Ge", 0.5014, 0.4986, 0.2688], ["Ge", 0.7486, 0.7514, 0.2688], ["Ge", 0.3736, 0.1236, 0.2238], ["Ge", 0.3736, 0.6236, 0.2238], ["Ge", 0.8736, 0.1236, 0.2238], ["Ge", 0.8736, 0.6236, 0.2238], ["Si", 0.1264, 0.3764, 0.2238], ["Si", 0.1264, 0.8764, 0.2238], ["Si", 0.6264, 0.3764, 0.2238], ["Si", 0.6264, 0.8764, 0.2238], ["Si", 0.2486, 0.9986, 0.1798], ["Si", 0.2486, 0.4986, 0.1798], ["Si", 0.7486, 0.9986, 0.1798], ["Si", 0.7486, 0.4986, 0.1798], ["Ge", 0.0014, 0.2514, 0.1798], ["Ge", 0.0014, 0.7514, 0.1798], ["Ge", 0.5014, 0.2514, 0.1798], ["Ge", 0.5014, 0.7514, 0.1798], ["Ge", 0.1264, 0.1236, 0.1349], ["Ge", 0.3736, 0.3764, 0.1349], ["Ge", 0.1264, 0.6236, 0.1349], ["Ge", 0.3736, 0.8764, 0.1349], ["Ge", 0.6264, 0.1236, 0.1349], ["Ge", 0.8736, 0.3764, 0.1349], ["Ge", 0.6264, 0.6236, 0.1349], ["Ge", 0.8736, 0.8764, 0.1349], ["Ge", 0.9994, 0.9965, 0.0863], ["Ge", 0.2529, 0.2512, 0.0877], ["Ge", 0.0019, 0.4979, 0.0891], ["Ge", 0.2522, 0.7496, 0.0868], ["Ge", 0.5005, 0.996, 0.0888], ["Ge", 0.7495, 0.2562, 0.0869], ["Ge", 0.5005, 0.4951, 0.0873], ["Ge", 0.7562, 0.7507, 0.0877], ["Ge", 0.3644, 0.1075, 0.0428], ["Ge", 0.3717, 0.6145, 0.041], ["Ge", 0.8717, 0.1281, 0.0418], ["Ge", 0.8712, 0.6112, 0.0412], ["Si", 0.1337, 0.3857, 0.0446], ["Si", 0.1287, 0.8724, 0.0407], ["Si", 0.6301, 0.3824, 0.0393], ["Si", 0.6316, 0.88, 0.0446], ["Si", 0.2202, 0.0142, 0.9936], ["Si", 0.2301, 0.5129, 0.9923], ["Si", 0.7326, 0.0179, 0.999], ["Si", 0.6997, 0.5004, 0.9776], ["Ge", 0.0265, 0.2421, 0.0025], ["Ge", 0.0235, 0.7208, 0.9974], ["Ge", 0.5156, 0.2234, 0.0061], ["Ge", 0.5344, 0.7216, 0.0047], ["O", 0.7351, 0.5051, 0.798], ["O", 0.1399, 0.6185, 0.9705], ["O", 0.2901, 0.2542, 0.7195], ["O", 0.4735, 0.0015, 0.9092], ["Sc", 0.8313, 0.4011, 0.5343], ["O", 0.9653, 0.9736, 0.4955], ["O", 0.3691, 0.0271, 0.7369], ["Sc", 0.0261, 0.7039, 0.528], ["O", 0.5106, 0.2544, 0.7543], ["O", 0.5795, 0.7127, 0.5697], ["O", 0.0934, 0.0436, 0.7231], ["O", 0.9754, 0.7696, 0.9448], ["Sc", 0.7544, 0.7603, 0.565], ["O", 0.8342, 0.4568, 0.9681], ["O", 0.6855, 0.1164, 0.6078], ["Sc", 0.6977, 0.2443, 0.7484], ["Sc", 0.9695, 0.1977, 0.736], ["Sn", 0.0617, 0.3046, 0.6159], ["O", 0.6646, 0.6132, 0.8541], ["O", 0.7215, 0.6637, 0.7419], ["O", 0.9894, 0.5246, 0.5073], ["Sn", 0.411, 0.1475, 0.6888], ["Sn", 0.128, 0.6359, 0.7807], ["O", 0.7119, 0.3811, 0.6374], ["O", 0.1884, 0.6894, 0.721], ["O", 0.6672, 0.8135, 0.8976], ["Sn", 0.9116, 0.3797, 0.9145], ["O", 0.8425, 0.1961, 0.5171], ["Sn", 0.5892, 0.1448, 0.9125], ["Sn", 0.1536, 0.2477, 0.8418], ["O", 0.131, 0.8164, 0.7858], ["Sc", 0.8238, 0.5117, 0.6216], ["O", 0.4762, 0.2537, 0.9506], ["Sn", 0.3624, 0.3381, 0.9076], ["O", 0.9407, 0.7565, 0.859], ["O", 0.7441, 0.9379, 0.5476], ["O", 0.6095, 0.6318, 0.6583], ["Sn", 0.3434, 0.5555, 0.8401], ["O", 0.9001, 0.9943, 0.8663], ["O", 0.3753, 0.8813, 0.4731], ["O", 0.9297, 0.3938, 0.5888], ["Sc", 0.5383, 0.5408, 0.5525], ["Sn", 0.3128, 0.0454, 0.5805], ["Sn", 0.2508, 0.573, 0.5962], ["Sc", 0.0696, 0.8607, 0.723], ["Sn", 0.3629, 0.6718, 0.7068], ["Sc", 0.7631, 0.7274, 0.6825], ["O", 0.7967, 0.9585, 0.959], ["O", 0.4417, 0.503, 0.8897], ["O", 0.6573, 0.4151, 0.7222], ["O", 0.1517, 0.865, 0.8803], ["Sc", 0.8374, 0.8663, 0.9078], ["O", 0.7992, 0.111, 0.7111], ["Sn", 0.5492, 0.8983, 0.8571], ["Sn", 0.2879, 0.0029, 0.8849], ["O", 0.6791, 0.8547, 0.631], ["Sc", 0.9056, 0.0206, 0.5537], ["O", 0.4931, 0.4346, 0.4953], ["O", 0.1623, 0.7346, 0.4913], ["O", 0.2433, 0.4011, 0.8632], ["O", 0.8648, 0.3328, 0.7455], ["O", 0.3382, 0.2471, 0.4916], ["O", 0.4766, 0.1744, 0.5677], ["O", 0.3263, 0.2373, 0.8046], ["O", 0.262, 0.9641, 0.9486], ["Sn", 0.512, 0.7736, 0.626], ["Sn", 0.0322, 0.911, 0.83], ["O", 0.7579, 0.2172, 0.9077], ["O", 0.6138, 0.0583, 0.7693], ["O", 0.8597, 0.555, 0.6826], ["O", 0.8486, 0.6954, 0.616], ["O", 0.0972, 0.2409, 0.7802], ["Sn", 0.6035, 0.6549, 0.791], ["O", 0.4771, 0.7324, 0.9525], ["Sn", 0.51, 0.253, 0.5073], ["O", 0.2889, 0.4268, 0.9577], ["O", 0.9273, 0.8915, 0.7753], ["O", 0.9786, 0.2623, 0.8645], ["Sn", 0.5594, 0.6515, 0.9049], ["O", 0.6539, 0.2684, 0.4485], ["Sc", 0.6347, 0.4137, 0.8468], ["O", 0.936, 0.7895, 0.6904], ["O", 0.9878, 0.5387, 0.8912], ["O", 0.7999, 0.4281, 0.8699], ["Sn", 0.7322, 0.0132, 0.661], ["Sn", 0.08, 0.6937, 0.897], ["Sc", 0.0958, 0.0655, 0.654], ["O", 0.6275, 0.1133, 0.9807], ["O", 0.0605, 0.1406, 0.592], ["O", 0.407, 0.9928, 0.8316], ["O", 0.5079, 0.4436, 0.6049], ["O", 0.6499, 0.0575, 0.8572], ["O", 0.1313, 0.1319, 0.4663], ["Sn", 0.5973, 0.2765, 0.6045], ["Sn", 0.3767, 0.3735, 0.7583], ["O", 0.3555, 0.6553, 0.6396], ["Sn", 0.8213, 0.1622, 0.8498], ["O", 0.6251, 0.499, 0.9334], ["O", 0.8307, 0.7302, 0.5037], ["O", 0.0995, 0.6666, 0.589], ["O", 0.364, 0.5833, 0.5502], ["Sc", 0.5072, 0.1575, 0.8114], ["O", 0.4877, 0.4931, 0.8035], ["O", 0.6391, 0.8412, 0.8017], ["O", 0.2592, 0.1841, 0.8933], ["O", 0.5073, 0.2782, 0.6619], ["O", 0.7066, 0.8877, 0.7135], ["O", 0.9022, 0.9843, 0.6322], ["O", 0.6823, 0.2618, 0.8155], ["O", 0.4444, 0.8208, 0.6837], ["O", 0.1987, 0.4123, 0.6145], ["O", 0.8574, 0.1195, 0.7891], ["O", 0.6756, 0.6367, 0.996], ["Sc", 0.5939, 0.0128, 0.5636], ["O", 0.9631, 0.572, 0.7839], ["O", 0.4546, 0.7248, 0.8561], ["O", 0.6251, 0.618, 0.4727], ["O", 0.0264, 0.2998, 0.9505], ["O", 0.9676, 0.8466, 0.5648], ["O", 0.542, 0.069, 0.4958], ["O", 0.4611, 0.7268, 0.7586], ["O", 0.4147, 0.4961, 0.7084], ["Sc", 0.8587, 0.5793, 0.8417], ["O", 0.1262, 0.1212, 0.9912], ["Sn", 0.5634, 0.4587, 0.67], ["O", 0.6492, 0.32, 0.5423], ["O", 0.8588, 0.3781, 0.4644], ["Sc", 0.5164, 0.9199, 0.7336], ["Sc", 0.2291, 0.1172, 0.7633], ["Sn", 0.9894, 0.8081, 0.6276], ["O", 0.4597, 0.9252, 0.5922], ["O", 0.5537, 0.0392, 0.682], ["O", 0.159, 0.0539, 0.8304], ["O", 0.1277, 0.888, 0.6559], ["O", 0.748, 0.5367, 0.5601], ["O", 0.0324, 0.2351, 0.6734], ["Sn", 0.814, 0.5013, 0.7403], ["O", 0.2634, 0.5119, 0.7812], ["Sn", 0.7698, 0.9686, 0.767], ["O", 0.5061, 0.268, 0.8703], ["O", 0.2851, 0.1023, 0.644], ["O", 0.1862, 0.6409, 0.8455]]}, "structure_after_r2scan": {"lattice_angstrom": [[11.229, 0.0, 0.0], [0.0, 11.229, 0.0], [0.0, 0.0, 31.219]], "sites_fractional": [["Ge", 0.033, 0.0117, 0.4484], ["Ge", 0.2334, 0.2264, 0.4458], ["Ge", 0.9828, 0.4943, 0.4534], ["Ge", 0.2656, 0.7861, 0.4535], ["Ge", 0.4803, 0.9887, 0.449], ["Ge", 0.8196, 0.2313, 0.4599], ["Ge", 0.5204, 0.5143, 0.4469], ["Ge", 0.7347, 0.7206, 0.4553], ["Ge", 0.3703, 0.1184, 0.4004], ["Ge", 0.3675, 0.6286, 0.4102], ["Ge", 0.8908, 0.1124, 0.4014], ["Ge", 0.869, 0.6195, 0.4047], ["Si", 0.1269, 0.3818, 0.4088], ["Si", 0.1363, 0.8779, 0.4023], ["Si", 0.6242, 0.3687, 0.406], ["Si", 0.6312, 0.8746, 0.4111], ["Si", 0.2484, 0.9979, 0.3566], ["Si", 0.2489, 0.5018, 0.3625], ["Si", 0.7461, 0.996, 0.362], ["Si", 0.7486, 0.4927, 0.3605], ["Ge", 0.007, 0.2577, 0.3604], ["Ge", 0.0004, 0.7508, 0.3614], ["Ge", 0.5004, 0.2511, 0.3596], ["Ge", 0.502, 0.7524, 0.3635], ["Ge", 0.1264, 0.1236, 0.3147], ["Ge", 0.3736, 0.3764, 0.3147], ["Ge", 0.1264, 0.6236, 0.3147], ["Ge", 0.3736, 0.8764, 0.3147], ["Ge", 0.6264, 0.1236, 0.3147], ["Ge", 0.8736, 0.3764, 0.3147], ["Ge", 0.6264, 0.6236, 0.3147], ["Ge", 0.8736, 0.8764, 0.3147], ["Ge", 0.0014, 0.9986, 0.2688], ["Ge", 0.2486, 0.2514, 0.2688], ["Ge", 0.0014, 0.4986, 0.2688], ["Ge", 0.2486, 0.7514, 0.2688], ["Ge", 0.5014, 0.9986, 0.2688], ["Ge", 0.7486, 0.2514, 0.2688], ["Ge", 0.5014, 0.4986, 0.2688], ["Ge", 0.7486, 0.7514, 0.2688], ["Ge", 0.3736, 0.1236, 0.2238], ["Ge", 0.3736, 0.6236, 0.2238], ["Ge", 0.8736, 0.1236, 0.2238], ["Ge", 0.8736, 0.6236, 0.2238], ["Si", 0.1264, 0.3764, 0.2238], ["Si", 0.1264, 0.8764, 0.2238], ["Si", 0.6264, 0.3764, 0.2238], ["Si", 0.6264, 0.8764, 0.2238], ["Si", 0.2486, 0.9986, 0.1798], ["Si", 0.2486, 0.4986, 0.1798], ["Si", 0.7486, 0.9986, 0.1798], ["Si", 0.7486, 0.4986, 0.1798], ["Ge", 0.0014, 0.2514, 0.1798], ["Ge", 0.0014, 0.7514, 0.1798], ["Ge", 0.5014, 0.2514, 0.1798], ["Ge", 0.5014, 0.7514, 0.1798], ["Ge", 0.1264, 0.1236, 0.1349], ["Ge", 0.3736, 0.3764, 0.1349], ["Ge", 0.1264, 0.6236, 0.1349], ["Ge", 0.3736, 0.8764, 0.1349], ["Ge", 0.6264, 0.1236, 0.1349], ["Ge", 0.8736, 0.3764, 0.1349], ["Ge", 0.6264, 0.6236, 0.1349], ["Ge", 0.8736, 0.8764, 0.1349], ["Ge", 0.9975, 0.9975, 0.0866], ["Ge", 0.2517, 0.2501, 0.0883], ["Ge", 0.9991, 0.5028, 0.0899], ["Ge", 0.2489, 0.7513, 0.0869], ["Ge", 0.4988, 0.9965, 0.0888], ["Ge", 0.7476, 0.2584, 0.0865], ["Ge", 0.4985, 0.497, 0.0872], ["Ge", 0.7563, 0.749, 0.0872], ["Ge", 0.3591, 0.1049, 0.0425], ["Ge", 0.3666, 0.6152, 0.0408], ["Ge", 0.8679, 0.1278, 0.0414], ["Ge", 0.8535, 0.5944, 0.0413], ["Si", 0.1267, 0.3827, 0.0469], ["Si", 0.1191, 0.8685, 0.0401], ["Si", 0.6277, 0.3871, 0.038], ["Si", 0.628, 0.8783, 0.0443], ["Si", 0.2101, 0.0127, 0.9949], ["Si", 0.2207, 0.5082, 0.9955], ["Si", 0.7247, 0.0198, 0.9996], ["Si", 0.6847, 0.5011, 0.9742], ["Ge", 0.0213, 0.2436, 0.0025], ["Ge", 0.0093, 0.7106, 0.9993], ["Ge", 0.5078, 0.226, 0.0075], ["Ge", 0.5237, 0.726, 0.003], ["O", 0.7133, 0.509, 0.7972], ["O", 0.1292, 0.6114, 0.9743], ["O", 0.2662, 0.2562, 0.7184], ["O", 0.462, 0.0017, 0.9109], ["Sc", 0.793, 0.3797, 0.5355], ["O", 0.9716, 0.9538, 0.4955], ["O", 0.3441, 0.0291, 0.7359], ["Sc", 0.0128, 0.7415, 0.522], ["O", 0.4873, 0.2577, 0.7552], ["O", 0.5662, 0.7218, 0.5687], ["O", 0.0658, 0.0486, 0.722], ["O", 0.9647, 0.7632, 0.9453], ["Sc", 0.7414, 0.7816, 0.5644], ["O", 0.8184, 0.4601, 0.9624], ["O", 0.6577, 0.1201, 0.6102], ["Sc", 0.6723, 0.248, 0.7487], ["Sc", 0.9464, 0.2037, 0.7352], ["Sn", 0.0376, 0.3075, 0.6133], ["O", 0.6452, 0.6116, 0.8541], ["O", 0.6937, 0.6665, 0.741], ["O", 0.0073, 0.5674, 0.5015], ["Sn", 0.3822, 0.147, 0.6864], ["Sn", 0.1092, 0.6379, 0.7793], ["O", 0.6853, 0.3808, 0.6377], ["O", 0.1713, 0.6902, 0.7206], ["O", 0.6561, 0.8137, 0.8979], ["Sn", 0.9023, 0.3825, 0.9127], ["O", 0.8351, 0.1867, 0.5135], ["Sn", 0.5742, 0.1466, 0.9135], ["Sn", 0.1357, 0.2429, 0.8411], ["O", 0.1076, 0.8174, 0.7848], ["Sc", 0.7948, 0.5134, 0.6188], ["O", 0.4619, 0.2509, 0.9516], ["Sn", 0.3454, 0.3361, 0.9096], ["O", 0.9253, 0.7594, 0.8582], ["O", 0.7281, 0.9556, 0.5468], ["O", 0.5832, 0.6358, 0.6567], ["Sn", 0.3152, 0.54, 0.8396], ["O", 0.8821, 0.9959, 0.866], ["O", 0.3801, 0.885, 0.4731], ["O", 0.9016, 0.3922, 0.5873], ["Sc", 0.5192, 0.5527, 0.5513], ["Sn", 0.2907, 0.0456, 0.5795], ["Sn", 0.2246, 0.5845, 0.5922], ["Sc", 0.0432, 0.8641, 0.7226], ["Sn", 0.3435, 0.6766, 0.704], ["Sc", 0.7386, 0.7301, 0.6817], ["O", 0.7867, 0.9646, 0.9581], ["O", 0.4131, 0.5097, 0.8909], ["O", 0.6284, 0.4186, 0.7214], ["O", 0.1354, 0.8677, 0.8792], ["Sc", 0.8238, 0.8659, 0.9088], ["O", 0.7741, 0.1143, 0.7125], ["Sn", 0.5365, 0.9004, 0.858], ["Sn", 0.2759, 0.0008, 0.887], ["O", 0.6595, 0.8603, 0.6306], ["Sc", 0.8962, 0.031, 0.5484], ["O", 0.494, 0.435, 0.4966], ["O", 0.1686, 0.7669, 0.4961], ["O", 0.221, 0.3958, 0.8652], ["O", 0.838, 0.3369, 0.7445], ["O", 0.3159, 0.2616, 0.4922], ["O", 0.4444, 0.1776, 0.5685], ["O", 0.3024, 0.2391, 0.804], ["O", 0.2482, 0.9598, 0.9493], ["Sn", 0.4921, 0.7806, 0.6239], ["Sn", 0.0124, 0.9148, 0.8291], ["O", 0.7395, 0.223, 0.9069], ["O", 0.5898, 0.0603, 0.7704], ["O", 0.828, 0.5565, 0.6807], ["O", 0.8249, 0.6959, 0.6144], ["O", 0.0736, 0.2443, 0.7795], ["Sn", 0.5791, 0.6604, 0.7919], ["O", 0.4574, 0.7351, 0.9515], ["Sn", 0.4838, 0.2547, 0.5086], ["O", 0.2772, 0.4198, 0.9605], ["O", 0.9053, 0.8972, 0.7743], ["O", 0.9635, 0.2579, 0.865], ["Sn", 0.5405, 0.6524, 0.9048], ["O", 0.6654, 0.2791, 0.4467], ["Sc", 0.6213, 0.4155, 0.8487], ["O", 0.9152, 0.782, 0.6901], ["O", 0.9756, 0.5414, 0.8889], ["O", 0.7915, 0.4276, 0.8665], ["Sn", 0.7092, 0.0175, 0.6616], ["Sn", 0.0637, 0.6976, 0.8955], ["Sc", 0.0576, 0.065, 0.6526], ["O", 0.6197, 0.1161, 0.9814], ["O", 0.0279, 0.1428, 0.5894], ["O", 0.3903, 0.9964, 0.8337], ["O", 0.4864, 0.4454, 0.6023], ["O", 0.6337, 0.0605, 0.8579], ["O", 0.1196, 0.1341, 0.4677], ["Sn", 0.5682, 0.2775, 0.6053], ["Sn", 0.3536, 0.3751, 0.7562], ["O", 0.3316, 0.6611, 0.637], ["Sn", 0.8026, 0.1625, 0.8501], ["O", 0.606, 0.4925, 0.93], ["O", 0.8124, 0.7417, 0.504], ["O", 0.0794, 0.6867, 0.5875], ["O", 0.3437, 0.5902, 0.5484], ["Sc", 0.4847, 0.1617, 0.8121], ["O", 0.4626, 0.4942, 0.8035], ["O", 0.6232, 0.8443, 0.8018], ["O", 0.243, 0.1801, 0.893], ["O", 0.4753, 0.2827, 0.6613], ["O", 0.6838, 0.8918, 0.7132], ["O", 0.8826, 0.9878, 0.6392], ["O", 0.6602, 0.2643, 0.8157], ["O", 0.425, 0.8255, 0.682], ["O", 0.1659, 0.4245, 0.61], ["O", 0.8356, 0.1235, 0.7893], ["O", 0.6583, 0.6414, 0.9878], ["Sc", 0.5756, 0.0245, 0.562], ["O", 0.9441, 0.5767, 0.7826], ["O", 0.4467, 0.7358, 0.8555], ["O", 0.6138, 0.6241, 0.4727], ["O", 0.0145, 0.3041, 0.9506], ["O", 0.9354, 0.8576, 0.5676], ["O", 0.5267, 0.079, 0.4952], ["O", 0.4395, 0.7294, 0.7572], ["O", 0.3901, 0.5, 0.707], ["Sc", 0.8416, 0.5819, 0.8395], ["O", 0.1222, 0.1247, 0.99], ["Sn", 0.538, 0.4623, 0.6684], ["O", 0.6331, 0.2878, 0.5434], ["O", 0.8686, 0.3847, 0.472], ["Sc", 0.4931, 0.9241, 0.7333], ["Sc", 0.2027, 0.1185, 0.7615], ["Sn", 0.97, 0.8035, 0.6277], ["O", 0.4419, 0.9327, 0.5911], ["O", 0.5301, 0.0451, 0.683], ["O", 0.137, 0.0546, 0.8275], ["O", 0.1032, 0.89, 0.6566], ["O", 0.7134, 0.5189, 0.5589], ["O", 0.0085, 0.2403, 0.6711], ["Sn", 0.7849, 0.5041, 0.7385], ["O", 0.2339, 0.5025, 0.781], ["Sn", 0.7477, 0.9737, 0.7662], ["O", 0.4859, 0.2703, 0.8713], ["O", 0.2574, 0.1036, 0.642], ["O", 0.1715, 0.6442, 0.8442]]}, "definitions": "The barrier for holes is the channel's valence edge less the insulator's, and that for electrons is the insulator's conduction edge less the channel's. By our own rule, the glass's valence edge passes over one filled level for every 20 anions, which in oxides usually puts it 0.2 to 0.7 eV under the highest, and with nitrogen can put it further. Its conduction edge passes over up to as many empty levels that are spread over fewer than ten atoms.", "notes_on_the_results": {"why_null": "Most of this design's stacks have no gap, so charge can cross their interfaces and pin the line-up. The mean barriers are left null, as are those of each stack with no gap."}, "run_times": ["r²SCAN and HSE06 on the channel's crystal in our DFT code (8 atoms): 227 s on 16 vCPUs (AMD EPYC).", "melt, quench and vibrations of the glass with PET-MAD, 6 runs (112 atoms): 2,767 to 2,899 s each on 4 vCPUs (AMD EPYC).", "r²SCAN relaxation of the glass in our DFT code, 6 runs (112 atoms): 122 to 1,559 s each on 16 vCPUs (AMD EPYC, Intel Xeon).", "levels of the glass in our DFT code, once with HSE06 and twice with dielectric-dependent PBE0, 6 runs (112 atoms): 342 to 696 s each on 16 vCPUs (AMD EPYC, Intel Xeon).", "melt and quench of the insulator on the channel with PET-MAD, 10 runs (230 atoms): 563 to 1,586 s each on 16 vCPUs (AMD EPYC, Intel Xeon).", "r²SCAN relaxation of the stack in our DFT code, 10 runs (230 atoms): 217 to 622 s each on 16 vCPUs (AMD EPYC)."]}